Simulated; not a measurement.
{"formula": "PdIrTe4", "space_group": "P2/m", "property": "relaxed structure and formation energy", "method": {"name": "r²SCAN+rVV10", "program": "dft", "known_error": "On layered crystals in our tests, it missed measured formation enthalpies by 0.08 eV per atom and volumes by 1.9% on average. Its competing phases and elements may have used any of our builds. Put on one zero, their energies agreed within 0.13 meV per atom in nine of ten, but about one magnetic run in fifty ended in another state."}, "notes": ["A learned potential took the relaxation's first steps, and DFT finished it. No distortion of lower symmetry was looked for, except any that an order of spins or orbitals brings, so the crystal may be unstable against one.", "The values with spin–orbit coupling rest on a further run, with no atom moved. All the others leave it out.", "The hull is built from a list of measured and predicted phases of these elements, in the same method. Most of those were relaxed by a learned potential and then loosely by DFT, which in a few left the potential's cell as it was.", "In our tests the cohesive energies of 22 transition metals missed by 0.4 eV per atom on average, and a compound carries its elements' errors in proportion.", "The states at the Fermi level are averaged over about 0.1 eV.", "A label such as Te1 counts that element's sites, in the structure's order.", "The formation energy is relative to fcc Pd (ferromagnetic in r²SCAN+rVV10, unlike the real metal; the moments lower that metal by about 10 meV per Pd atom), fcc Ir and trigonal Te.", "Our list of phases has no other structure of this formula, so none was compared."], "values": {"formation_energy_eV_per_atom": -0.348, "energy_above_hull_meV_per_atom": 1, "cohesive_energy_eV_per_atom": 4.02, "band_gap_eV": 0.0, "states_at_fermi_level_per_eV_per_atom": 0.33, "unenhanced_sommerfeld_coefficient_mJ_per_K2_per_mol_of_atoms": 0.77, "density_g_per_cm3": 9.12, "volume_Å3_per_atom": 24.56, "magnetic_order": "none", "formation_energy_with_spin_orbit_eV_per_atom": -0.339, "band_gap_with_spin_orbit_eV": 0.0, "states_at_fermi_level_with_spin_orbit_per_eV_per_atom": 0.33, "dimensions_of_bonding": 2, "is_polar": false, "nearest_neighbours_Å": {"Ir–Te": 2.64, "Pd–Te": 2.68}, "neighbours": {"Pd": "6 Te (4 at 2.68 and 2 at 2.77 Å) [PdTe₆ octahedron, angles 82 to 98°]", "Ir": "6 Te (2 at 2.64 and 4 at 2.66 Å) [IrTe₆ octahedron, angles 82 to 98°]", "Te1": "2 Ir at 2.66 Å and 1 Pd at 2.77 Å", "Te2": "1 Ir at 2.64 Å and 2 Pd at 2.68 Å"}, "lowest_mixture_of_other_formulas": [{"formula": "Pd2IrTe6", "space_group": "P-31m", "share_of_atoms": 0.75, "formation_energy_eV_per_atom": -0.351, "structure_is_by_analogy": true}, {"formula": "IrTe2", "space_group": "C2/m", "share_of_atoms": 0.25, "formation_energy_eV_per_atom": -0.341, "structure_is_from": "the Materials Project"}], "energy_above_that_mixture_meV_per_atom": 1}, "structure": {"cell": {"a": 5.288, "b": 4.011, "c": 6.95, "beta": 91.17}, "sites": [["Pd", "1a", 0, 0, 0], ["Ir", "1f", 0, 0.5, 0.5], ["Te", "2m", 0.2611, 0, 0.3502], ["Te", "2n", 0.2495, 0.5, 0.8333]], "relaxed_in": "r²SCAN+rVV10", "before_relaxation": {"source": "a guess, made by putting other elements into another crystal's structure, and relaxing or resizing it with learned potentials", "space_group": "P2/m", "cell": {"a": 5.37, "b": 4.052, "c": 7.052, "beta": 91.83}, "sites": [["Pd", "1a", 0, 0, 0], ["Ir", "1f", 0, 0.5, 0.5], ["Te", "2m", 0.2605, 0, 0.3586], ["Te", "2n", 0.2381, 0.5, 0.8362]]}}, "notes_on_the_results": {"notes": ["Through its 6 Te, Pd shares edges with 2 Pd and 4 Ir. Through its 6 Te, Ir shares edges with 4 Pd and 2 Ir.", "The strongest bonds, judged by their lengths, form layers, and the shortest contact between those is Te–Te at 3.24 Å.", "The relaxed crystal is itself among the listed phases, one built by analogy with a form of AuIrTe₄.", "No lower state came from starting with parallel spins."]}, "run_times": {"relaxation_and_ground_state": ["The learned potential PET-MAD, first guess at the structure, which DFT may not use (6 atoms): 13 s on 4 vCPUs (AMD EPYC).", "r²SCAN+rVV10 single point, 2 runs (6 atoms): 9 s (224 k-points, light settings) and 14 s (72 k-points, spin-polarised) on 4 vCPUs (AMD EPYC).", "r²SCAN+rVV10 single point, 2 runs (6 atoms, 224 k-points, spin-polarised, light settings): 7 to 9 s each on 16 vCPUs (AMD EPYC).", "r²SCAN+rVV10 relaxation, 3 runs (6 atoms): from 11 s (240 k-points, 7 steps) to 22 s (600 k-points, 8 steps) on 16 vCPUs (AMD EPYC), summing to 46 s.", "r²SCAN+rVV10 single point with band energies (6 atoms, 320 k-points, bands at 420 k-points): 13 s on 16 vCPUs (AMD EPYC).", "r²SCAN+rVV10 single point with density of states (6 atoms, 144 k-points, 1,152-point k-mesh for the density of states): 9 s on 16 vCPUs (AMD EPYC).", "r²SCAN+rVV10+SOC single point with density of states (6 atoms, 144 k-points, 1,152-point k-mesh for the density of states): 26 s on 16 vCPUs (AMD EPYC).", "Together these used 32 vCPU-minutes."]}}